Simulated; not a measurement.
{"material": "amorphous In₀.₈Mg₀.₂O₁.₄ on monolayer WSe₂", "family": "amorphous insulators on monolayer channels", "design": {"channel": "WSe2", "host": "In", "guest": "Mg", "share": 0.2, "nitrogen": 0}, "what": "one periodic stack of amorphous In₀.₈Mg₀.₂O₁.₄ and monolayer WSe₂, with two interfaces", "formula": "In48Mg12W12H8O88Se24", "method": "A stack is periodic, with one perfect trigonal prismatic sheet of 12 formula units between the two faces of a film of the insulator. The film was melted and quenched alone by the learned potential PET-MAD, with every mass set to 25 u, and four hydrogens on each face, which extra anions balance (two H₂O in an oxide). Restraints kept it within 21 Å, the anions apart, and each hydrogen on an anion near its face. That potential, with D3's dispersion, laid the sheet on the film and set the stack's height. Then r²SCAN+rVV10 relaxed its atoms for up to about eight steps at Γ, and r²SCAN at one other k-point lined up the sheet and the film's middle by the potentials at their atoms. The insulator's edges are medians over 6 cells of the glass alone, which PET-MAD quenched and r²SCAN relaxed. They are from PBE0 with 1/ε∞ of exact exchange, in one snapshot of PET-MAD's zero-point and 300 K vibrations. The sheet is cut from the 2H crystal, as r²SCAN+rVV10 relaxes that. Its edges are the free sheet's in HSE06, each moved as spin–orbit coupling moves r²SCAN's. The code is our DFT code, but for the crystal, the spin–orbit shifts and the glass's ε∞, which are VASP's.", "check_against_measurements": {"summary": "This method failed its check, against 20 barriers for holes by photoemission on MoS₂ and WS₂ of one or more layers. A change of insulator was 1.31 eV off (root mean square), where 0.5 was allowed and predicting no change gives 1.28. The values were 1.0 eV off, and the worst, one each of TiO₂ and ZnO, 2.5 eV. Three changes of channel on silica were 0.95 eV off, against 0.57. Six conduction edges by internal photoemission were from 0.4 eV too low to 1.4 eV too high. These figures are from before hydrogen was tethered to the anions in the melt. The channel's gap, which the barrier for electrons subtracts, is unchecked, as are the density, the permittivity and the bonds.", "properties": {}}, "caveats": ["The barriers rest on the dipoles of the film's faces, which the potential and the assumed amount of hydrogen set, and the standard errors leave that out. The potential feels no long-range field, and nothing keeps a film unpolarised. So a stack's barriers are for the film's middle, between faces whose own can differ by 2 eV. An insulator that is grown on a sheet may meet it quite differently, and its screening of the sheet's gap isn't included.", "A stack has a gap if r²SCAN gives it over 0.3 eV at its one k-point. The others are averaged in, and the mean is unsound if they are the majority.", "By our own rule, a cell is partly crystallised if its cations' strongest Bragg peak is over half a perfect crystal's. Glassy ones have 0.15 to 0.4 of it, and some lie between.", "The hybrid's gaps of these glasses can miss those of real films by about 2 eV either way. Silica's is 9.9 eV against a measured 8.9 (Afanas'ev and Stesmans, 2000).", "The quick quench leaves defects in some films, such as molecules of water, or silicon with under four anions."], "this_stack": {"electron_barrier_ev": -1.094, "hole_barrier_ev": 2.162, "r2scan_gap_at_one_k_point_ev": 0.96}, "mean_of_all_stacks": {"electron_barrier_ev": -1.091, "hole_barrier_ev": 2.159, "percent_with_a_gap": 100.0}, "partly_crystallised": false, "strongest_bragg_peak_of_the_cations": 0.253, "closest_pair_across_without_hydrogen": {"atoms": "Se–O", "angstrom": 2.82}, "hydrogens_on_no_anion": 0, "oxygens_with_two_or_more_hydrogens": 0, "quench_ps": 15.6, "structure_from_learned_potential": {"lattice_angstrom": [[11.424, 0.0, 0.0], [-5.712, 9.894, 0.0], [0.0, 0.0, 27.08]], "sites_fractional": [["W", 0.1898, 0.679, 0.0517], ["Se", 0.8563, 0.3447, 0.9897], ["Se", 0.8571, 0.3439, 0.1115], ["W", 0.3551, 0.0108, 0.0514], ["Se", 0.0223, 0.6778, 0.9904], ["Se", 0.0224, 0.677, 0.1133], ["W", 0.1897, 0.1776, 0.0523], ["Se", 0.8558, 0.8437, 0.9908], ["Se", 0.8566, 0.8448, 0.1136], ["W", 0.357, 0.5122, 0.0525], ["Se", 0.0227, 0.1777, 0.9914], ["Se", 0.0222, 0.1786, 0.1131], ["W", 0.5224, 0.8445, 0.0517], ["Se", 0.191, 0.513, 0.9905], ["Se", 0.189, 0.5119, 0.1133], ["W", 0.5241, 0.3452, 0.0524], ["Se", 0.1879, 0.0112, 0.9902], ["Se", 0.1896, 0.0109, 0.1133], ["W", 0.6895, 0.6777, 0.0525], ["Se", 0.3578, 0.3446, 0.9917], ["Se", 0.3564, 0.3446, 0.1138], ["W", 0.8553, 0.0102, 0.0519], ["Se", 0.5233, 0.6773, 0.9907], ["Se", 0.523, 0.6788, 0.1139], ["W", 0.6892, 0.1774, 0.0509], ["Se", 0.356, 0.8449, 0.9899], ["Se", 0.356, 0.8451, 0.1131], ["W", 0.856, 0.511, 0.0516], ["Se", 0.5221, 0.1784, 0.99], ["Se", 0.5231, 0.1772, 0.1128], ["W", 0.0227, 0.8443, 0.0519], ["Se", 0.6894, 0.5116, 0.9906], ["Se", 0.6907, 0.5108, 0.1136], ["W", 0.0239, 0.3458, 0.0513], ["Se", 0.6899, 0.0103, 0.9899], ["Se", 0.6891, 0.0119, 0.1129], ["O", 0.564, 0.4118, 0.8618], ["In", 0.4087, 0.9067, 0.5298], ["In", 0.7909, 0.0492, 0.5716], ["In", 0.7725, 0.3429, 0.7201], ["In", 0.695, 0.1138, 0.4655], ["In", 0.5766, 0.1259, 0.6426], ["O", 0.5021, 0.5247, 0.7267], ["In", 0.4035, 0.3113, 0.2841], ["O", 0.7588, 0.2007, 0.6056], ["In", 0.0213, 0.3082, 0.4637], ["O", 0.5856, 0.1472, 0.3795], ["O", 0.6501, 0.0105, 0.3009], ["Mg", 0.0804, 0.1313, 0.545], ["In", 0.8999, 0.5403, 0.4721], ["O", 0.3876, 0.606, 0.4768], ["Mg", 0.5491, 0.7049, 0.5901], ["O", 0.3392, 0.4317, 0.3209], ["In", 0.2448, 0.8836, 0.8334], ["O", 0.2116, 0.3411, 0.8919], ["O", 0.0611, 0.7951, 0.8725], ["O", 0.5736, 0.486, 0.2454], ["Mg", 0.4277, 0.9871, 0.4163], ["O", 0.8976, 0.5754, 0.5483], ["O", 0.5778, 0.3223, 0.6379], ["In", 0.5469, 0.8354, 0.3462], ["In", 0.9909, 0.2447, 0.7446], ["In", 0.4733, 0.3124, 0.7074], ["O", 0.8541, 0.5572, 0.389], ["O", 0.064, 0.5055, 0.4579], ["O", 0.9538, 0.4347, 0.7649], ["O", 0.2996, 0.8243, 0.4609], ["In", 0.7943, 0.9023, 0.7853], ["O", 0.674, 0.4433, 0.7425], ["O", 0.46, 0.7166, 0.2774], ["O", 0.6094, 0.8767, 0.763], ["O", 0.0091, 0.1804, 0.6091], ["O", 0.1955, 0.941, 0.7629], ["In", 0.6168, 0.6721, 0.2697], ["O", 0.8455, 0.101, 0.8071], ["O", 0.9494, 0.6945, 0.7382], ["In", 0.9719, 0.3396, 0.6246], ["In", 0.1729, 0.8542, 0.3531], ["In", 0.4832, 0.5133, 0.3813], ["O", 0.5839, 0.3896, 0.5435], ["O", 0.9885, 0.8893, 0.3645], ["O", 0.658, 0.7175, 0.3441], ["In", 0.1864, 0.124, 0.793], ["O", 0.0719, 0.1101, 0.727], ["Mg", 0.8507, 0.8157, 0.5059], ["Mg", 0.9688, 0.5158, 0.3356], ["O", 0.1909, 0.1621, 0.2871], ["O", 0.7317, 0.3422, 0.4595], ["O", 0.6732, 0.2223, 0.8213], ["In", 0.325, 0.5119, 0.6945], ["O", 0.0984, 0.4994, 0.5778], ["Mg", 0.5472, 0.2718, 0.4875], ["O", 0.9481, 0.7452, 0.4643], ["O", 0.8897, 0.461, 0.6579], ["In", 0.7968, 0.1633, 0.342], ["In", 0.2547, 0.6452, 0.4297], ["O", 0.9808, 0.9234, 0.8022], ["O", 0.8209, 0.8353, 0.2499], ["O", 0.3824, 0.7296, 0.5673], ["O", 0.9402, 0.095, 0.33], ["O", 0.2393, 0.1432, 0.5808], ["In", 0.5272, 0.5148, 0.5023], ["O", 0.1054, 0.8592, 0.2793], ["Mg", 0.6237, 0.8576, 0.6892], ["O", 0.5602, 0.403, 0.3425], ["O", 0.7166, 0.688, 0.7971], ["In", 0.9953, 0.1919, 0.8647], ["O", 0.3781, 0.8958, 0.3403], ["O", 0.8701, 0.1835, 0.5111], ["O", 0.0562, 0.9304, 0.65], ["Mg", 0.0242, 0.8984, 0.7242], ["O", 0.8596, 0.1722, 0.4138], ["O", 0.1317, 0.2541, 0.4063], ["O", 0.9127, 0.5852, 0.2749], ["O", 0.9993, 0.3763, 0.8735], ["Mg", 0.6605, 0.0761, 0.7755], ["O", 0.7948, 0.3402, 0.3241], ["O", 0.1771, 0.3187, 0.5083], ["O", 0.961, 0.0229, 0.9011], ["O", 0.0824, 0.4278, 0.3107], ["O", 0.2963, 0.0828, 0.8533], ["In", 0.4931, 0.2147, 0.8321], ["In", 0.7058, 0.4106, 0.2663], ["O", 0.3987, 0.5833, 0.8192], ["Mg", 0.2476, 0.2387, 0.4572], ["O", 0.4413, 0.3459, 0.4515], ["O", 0.4379, 0.9594, 0.7967], ["In", 0.7509, 0.4763, 0.6007], ["In", 0.5954, 0.7918, 0.4686], ["O", 0.8268, 0.5419, 0.8605], ["In", 0.9076, 0.7088, 0.8155], ["O", 0.3892, 0.6414, 0.3781], ["In", 0.8591, 0.8495, 0.6263], ["In", 0.5218, 0.5048, 0.8029], ["O", 0.8048, 0.8444, 0.7079], ["O", 0.9139, 0.9494, 0.5569], ["O", 0.5086, 0.2151, 0.2627], ["In", 0.8146, 0.7219, 0.397], ["O", 0.6943, 0.8867, 0.6206], ["O", 0.1496, 0.6595, 0.3595], ["In", 0.1537, 0.9021, 0.4751], ["O", 0.4956, 0.9372, 0.685], ["In", 0.354, 0.78, 0.6405], ["O", 0.4978, 0.0862, 0.482], ["O", 0.659, 0.7127, 0.5291], ["In", 0.2018, 0.4877, 0.8451], ["O", 0.0983, 0.0564, 0.4756], ["O", 0.6197, 0.9488, 0.5188], ["In", 0.4081, 0.7555, 0.7863], ["Mg", 0.0804, 0.6645, 0.5785], ["O", 0.8065, 0.8793, 0.4426], ["O", 0.1318, 0.2889, 0.8029], ["O", 0.7702, 0.3603, 0.2044], ["O", 0.2383, 0.6929, 0.8354], ["In", 0.8563, 0.3946, 0.8347], ["In", 0.9716, 0.0424, 0.4112], ["In", 0.2635, 0.5182, 0.5422], ["O", 0.5651, 0.1791, 0.7212], ["In", 0.3731, 0.9968, 0.7254], ["In", 0.417, 0.3206, 0.595], ["Mg", 0.2284, 0.9697, 0.6098], ["O", 0.6251, 0.6151, 0.4353], ["In", 0.1481, 0.1486, 0.6548], ["O", 0.2552, 0.9967, 0.4081], ["In", 0.507, 0.0743, 0.3074], ["O", 0.3267, 0.3408, 0.6625], ["In", 0.1305, 0.2805, 0.3293], ["O", 0.424, 0.4993, 0.5704], ["O", 0.3935, 0.2768, 0.7801], ["O", 0.3249, 0.1039, 0.6741], ["O", 0.7429, 0.6377, 0.6354], ["O", 0.7976, 0.173, 0.7165], ["In", 0.6808, 0.3573, 0.3857], ["In", 0.7295, 0.6326, 0.7146], ["In", 0.0035, 0.9708, 0.2926], ["O", 0.275, 0.664, 0.7252], ["O", 0.1827, 0.8517, 0.5465], ["O", 0.4671, 0.6842, 0.6572], ["O", 0.1055, 0.4021, 0.6894], ["In", 0.2745, 0.5942, 0.312], ["O", 0.1561, 0.7363, 0.646], ["O", 0.5723, 0.9172, 0.4174], ["O", 0.4148, 0.9886, 0.5993], ["In", 0.0647, 0.6001, 0.7091], ["H", 0.9472, 0.5682, 0.2447], ["H", 0.0333, 0.765, 0.2737], ["H", 0.6981, 0.2736, 0.194], ["H", 0.8388, 0.8369, 0.2149], ["H", 0.6665, 0.465, 0.8646], ["H", 0.0456, 0.7148, 0.8899], ["H", 0.9789, 0.9685, 0.8782], ["H", 0.224, 0.3626, 0.9264]]}, "structure_after_r2scan": {"lattice_angstrom": [[11.424, 0.0, 0.0], [-5.712, 9.894, 0.0], [0.0, 0.0, 27.08]], "sites_fractional": [["W", 0.2644, 0.6863, 0.0657], ["Se", 0.9316, 0.3529, 0.0029], ["Se", 0.9325, 0.353, 0.1261], ["W", 0.4296, 0.0188, 0.0649], ["Se", 0.0977, 0.6862, 0.0037], ["Se", 0.0965, 0.6854, 0.1271], ["W", 0.2635, 0.1856, 0.0653], ["Se", 0.9305, 0.8529, 0.0037], ["Se", 0.9313, 0.8536, 0.1267], ["W", 0.4303, 0.5194, 0.0661], ["Se", 0.097, 0.1853, 0.0035], ["Se", 0.0974, 0.1866, 0.127], ["W", 0.5978, 0.8537, 0.0658], ["Se", 0.2655, 0.5208, 0.0037], ["Se", 0.2632, 0.519, 0.1274], ["W", 0.5976, 0.3537, 0.0655], ["Se", 0.2631, 0.0191, 0.0032], ["Se", 0.2641, 0.0194, 0.1271], ["W", 0.7641, 0.6858, 0.0656], ["Se", 0.4302, 0.3534, 0.0038], ["Se", 0.4299, 0.3516, 0.1273], ["W", 0.9305, 0.0199, 0.0652], ["Se", 0.5972, 0.6862, 0.0043], ["Se", 0.5977, 0.6867, 0.1277], ["W", 0.7648, 0.1867, 0.0649], ["Se", 0.4308, 0.8523, 0.0037], ["Se", 0.4306, 0.8536, 0.1272], ["W", 0.9301, 0.5187, 0.0651], ["Se", 0.5972, 0.1868, 0.0035], ["Se", 0.5963, 0.1851, 0.126], ["W", 0.0978, 0.853, 0.0653], ["Se", 0.7637, 0.5199, 0.0034], ["Se", 0.7646, 0.5194, 0.1271], ["W", 0.0986, 0.3532, 0.0647], ["Se", 0.764, 0.0192, 0.0035], ["Se", 0.7646, 0.0209, 0.1272], ["O", 0.5443, 0.4076, 0.8587], ["In", 0.3888, 0.9023, 0.5259], ["In", 0.7704, 0.0461, 0.5675], ["In", 0.7569, 0.3391, 0.7189], ["In", 0.6741, 0.1073, 0.4598], ["In", 0.5578, 0.122, 0.6398], ["O", 0.4865, 0.5246, 0.7237], ["In", 0.3882, 0.3145, 0.2774], ["O", 0.7415, 0.197, 0.6034], ["In", 0.0002, 0.3041, 0.4594], ["O", 0.5593, 0.1461, 0.3768], ["O", 0.632, 0.0165, 0.2968], ["Mg", 0.062, 0.1285, 0.542], ["In", 0.8779, 0.5361, 0.4688], ["O", 0.3637, 0.6023, 0.4715], ["Mg", 0.5295, 0.7016, 0.5852], ["O", 0.3199, 0.4382, 0.3107], ["In", 0.2299, 0.8826, 0.8324], ["O", 0.1872, 0.3548, 0.9031], ["O", 0.0466, 0.7971, 0.8719], ["O", 0.5644, 0.4909, 0.2416], ["Mg", 0.4048, 0.9856, 0.4124], ["O", 0.8826, 0.5682, 0.5454], ["O", 0.5617, 0.3186, 0.635], ["In", 0.5244, 0.8384, 0.3398], ["In", 0.9783, 0.2431, 0.7456], ["In", 0.4571, 0.3092, 0.7042], ["O", 0.8286, 0.5546, 0.3852], ["O", 0.0412, 0.5011, 0.4525], ["O", 0.941, 0.4352, 0.7624], ["O", 0.2772, 0.8212, 0.4568], ["In", 0.7779, 0.901, 0.7825], ["O", 0.6572, 0.4403, 0.7395], ["O", 0.4387, 0.7197, 0.2711], ["O", 0.591, 0.8732, 0.7603], ["O", 0.9908, 0.1762, 0.6061], ["O", 0.179, 0.9359, 0.7614], ["In", 0.5995, 0.6802, 0.2603], ["O", 0.8295, 0.0976, 0.8067], ["O", 0.9325, 0.6938, 0.7364], ["In", 0.955, 0.3344, 0.6243], ["In", 0.1523, 0.8548, 0.348], ["In", 0.4681, 0.5274, 0.3698], ["O", 0.5732, 0.3923, 0.5416], ["O", 0.9662, 0.8879, 0.3593], ["O", 0.6362, 0.718, 0.3366], ["In", 0.1698, 0.1196, 0.7914], ["O", 0.0588, 0.1099, 0.7253], ["Mg", 0.8308, 0.817, 0.5013], ["Mg", 0.9455, 0.5146, 0.333], ["O", 0.1777, 0.1625, 0.2838], ["O", 0.7126, 0.3386, 0.4557], ["O", 0.6609, 0.2248, 0.8172], ["In", 0.3085, 0.5087, 0.6917], ["O", 0.0838, 0.4956, 0.5777], ["Mg", 0.5321, 0.2663, 0.4873], ["O", 0.925, 0.7407, 0.4609], ["O", 0.875, 0.458, 0.6565], ["In", 0.7861, 0.1699, 0.3355], ["In", 0.2319, 0.6428, 0.4245], ["O", 0.9649, 0.9237, 0.8006], ["O", 0.8044, 0.841, 0.2446], ["O", 0.3611, 0.7251, 0.5631], ["O", 0.9245, 0.0978, 0.3238], ["O", 0.223, 0.1422, 0.5776], ["In", 0.5074, 0.5086, 0.497], ["O", 0.0872, 0.8606, 0.274], ["Mg", 0.6043, 0.8525, 0.6861], ["O", 0.5271, 0.395, 0.3401], ["O", 0.7009, 0.6871, 0.7944], ["In", 0.9774, 0.1895, 0.8659], ["O", 0.3577, 0.8985, 0.335], ["O", 0.8477, 0.1794, 0.5064], ["O", 0.039, 0.9314, 0.6472], ["Mg", 0.0095, 0.8983, 0.7216], ["O", 0.8398, 0.1682, 0.4085], ["O", 0.1142, 0.2517, 0.4017], ["O", 0.8967, 0.5866, 0.2704], ["O", 0.9828, 0.3746, 0.8711], ["Mg", 0.6457, 0.0738, 0.7737], ["O", 0.77, 0.3403, 0.3216], ["O", 0.1552, 0.3146, 0.5043], ["O", 0.9375, 0.0286, 0.9079], ["O", 0.0606, 0.4256, 0.3091], ["O", 0.283, 0.0832, 0.8511], ["In", 0.4787, 0.2123, 0.8274], ["In", 0.6928, 0.4106, 0.2592], ["O", 0.38, 0.5774, 0.817], ["Mg", 0.2279, 0.2333, 0.4534], ["O", 0.4209, 0.3306, 0.4541], ["O", 0.4227, 0.958, 0.7951], ["In", 0.7362, 0.4731, 0.5984], ["In", 0.5716, 0.7863, 0.4634], ["O", 0.8103, 0.5422, 0.8578], ["In", 0.8929, 0.7117, 0.8145], ["O", 0.3658, 0.6434, 0.3714], ["In", 0.8418, 0.8494, 0.6236], ["In", 0.5069, 0.5037, 0.7995], ["O", 0.7877, 0.8434, 0.7048], ["O", 0.8934, 0.9466, 0.5536], ["O", 0.4956, 0.2193, 0.257], ["In", 0.7932, 0.7203, 0.3926], ["O", 0.6742, 0.8822, 0.6167], ["O", 0.1274, 0.6603, 0.355], ["In", 0.1313, 0.897, 0.4718], ["O", 0.4765, 0.9328, 0.682], ["In", 0.3356, 0.7768, 0.6369], ["O", 0.4784, 0.0804, 0.4789], ["O", 0.6381, 0.7076, 0.5231], ["In", 0.1887, 0.4882, 0.8481], ["O", 0.0744, 0.0513, 0.4719], ["O", 0.5998, 0.943, 0.5144], ["In", 0.3899, 0.7511, 0.7844], ["Mg", 0.0639, 0.6605, 0.5759], ["O", 0.7844, 0.8763, 0.4372], ["O", 0.1173, 0.2811, 0.8057], ["O", 0.7792, 0.3433, 0.2094], ["O", 0.2252, 0.6927, 0.8352], ["In", 0.8434, 0.3974, 0.8322], ["In", 0.9517, 0.0403, 0.4061], ["In", 0.2436, 0.5137, 0.5381], ["O", 0.5491, 0.1752, 0.7187], ["In", 0.3562, 0.9928, 0.7235], ["In", 0.402, 0.3196, 0.5914], ["Mg", 0.2113, 0.968, 0.6073], ["O", 0.5986, 0.6089, 0.4286], ["In", 0.1318, 0.1493, 0.6524], ["O", 0.2307, 0.9926, 0.4045], ["In", 0.4891, 0.0805, 0.3042], ["O", 0.3131, 0.3396, 0.6588], ["In", 0.1165, 0.2815, 0.3247], ["O", 0.4054, 0.4957, 0.5653], ["O", 0.3766, 0.2731, 0.7765], ["O", 0.3085, 0.0992, 0.6714], ["O", 0.7313, 0.6365, 0.6329], ["O", 0.7863, 0.1722, 0.7151], ["In", 0.6529, 0.3554, 0.383], ["In", 0.7155, 0.6312, 0.7123], ["In", 0.9861, 0.9726, 0.2869], ["O", 0.2566, 0.6611, 0.7228], ["O", 0.1636, 0.8485, 0.5434], ["O", 0.4472, 0.6792, 0.6529], ["O", 0.0915, 0.3906, 0.688], ["In", 0.2512, 0.5957, 0.3051], ["O", 0.1382, 0.7352, 0.6435], ["O", 0.5494, 0.9135, 0.4124], ["O", 0.3977, 0.9855, 0.5955], ["In", 0.0474, 0.6022, 0.7072], ["H", 0.9366, 0.5698, 0.2416], ["H", 0.0161, 0.7659, 0.2683], ["H", 0.7286, 0.2459, 0.2094], ["H", 0.8302, 0.8375, 0.2107], ["H", 0.646, 0.4615, 0.8626], ["H", 0.0302, 0.7174, 0.8901], ["H", 0.9655, 0.9733, 0.89], ["H", 0.2637, 0.3407, 0.9024]]}, "definitions": "The barrier for holes is the channel's valence edge less the insulator's, and that for electrons is the insulator's conduction edge less the channel's. By our own rule, the glass's valence edge passes over one filled level for every 20 anions, which in oxides usually puts it 0.2 to 0.7 eV under the highest, and with nitrogen can put it further. Its conduction edge passes over up to as many empty levels that are spread over fewer than ten atoms.", "run_times": ["r²SCAN and HSE06 on the channel in our DFT code, 2 runs (3 to 12 atoms): 24 to 45 s each on 16 vCPUs (AMD EPYC, Intel Xeon).", "melt, quench and vibrations of the glass with PET-MAD, 6 runs (120 atoms): 2,416 to 3,695 s each on 4 vCPUs (AMD EPYC).", "r²SCAN relaxation of the glass in our DFT code, 6 runs (120 atoms): 203 to 522 s each on 16 vCPUs (AMD EPYC).", "levels of the glass in our DFT code, once with HSE06 and twice with dielectric-dependent PBE0, 6 runs (120 atoms): 329 to 524 s each on 16 vCPUs (AMD EPYC).", "melt and quench of the film with PET-MAD, 16 runs (156 atoms): 2,394 to 3,899 s each on 4 vCPUs (AMD EPYC).", "relaxation of the sheet on the film with PET-MAD and D3, 16 runs (192 atoms): 492 to 819 s each on 4 vCPUs (AMD EPYC).", "r²SCAN+rVV10 relaxation of the stack in our DFT code, 16 runs (192 atoms): 117 to 301 s each on 16 vCPUs (AMD EPYC, Intel Xeon)."]}